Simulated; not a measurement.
{"formula": "KNaLa2Br8", "space_group": "P2/m", "property": "band gap", "method": {"name": "HSE06, without phonons or spin–orbit coupling, but for the values that name the coupling", "program": "dft"}, "notes": ["The change that spin–orbit coupling makes to the gap is from HSE06 made self-consistent with it."], "structure": {"cell": {"a": 6.8, "b": 9.1, "c": 7.041, "beta": 92.53}, "sites": [["K", "1a", 0, 0, 0], ["Na", "1b", 0, 0.5, 0], ["La", "2l", 0.5, 0.2549, 0.5], ["Br", "2m", 0.263, 0, 0.6316], ["Br", "2n", 0.2583, 0.5, 0.6493], ["Br", "4o", 0.2555, 0.2693, 0.1564]], "relaxed_in": "r²SCAN+rVV10", "starting_structure": "a calculated one from the Alexandria database"}, "values": {"band_gap_eV": 4.76, "gap_type": "direct", "valence_top_at": "Γ", "conduction_bottom_at": "Γ", "least_direct_gap_eV": 4.76, "band_gap_with_spin_orbit_eV": 4.63, "least_direct_gap_with_spin_orbit_eV": 4.63}, "ground_state": {"method": "r²SCAN+rVV10", "program": "dft", "energy_above_hull_meV_per_atom": 100, "band_gap_eV": 4.03, "magnetic_order": "none"}, "notes_on_the_results": {"on_the_method": {"known_error": "In our tests on ten ionic halides to which it gave 4 to 6 eV, HSE06 was 1.1 to 2.6 eV narrower than the measured band gap."}}, "run_times": {"this_property": ["HSE06 single point with band energies, 2 runs (12 atoms): 10 s (8 k-points, bands at 8 k-points) and 18 s (12 k-points, bands at 10 k-points) on 16 vCPUs.", "r²SCAN+SOC single point with band energies (12 atoms, 16 k-points, with a search for the band edges over many further k-points): 23 s on 16 vCPUs (Intel Xeon).", "HSE06+SOC single point (12 atoms, 8 k-points): 72 s on 16 vCPUs (Intel Xeon).", "r²SCAN single point, 2 runs (12 atoms): 14 s (24 k-points) and 14 s (96 k-points) on 4 vCPUs.", "r²SCAN single point with band energies, 2 runs (12 atoms, 24 k-points): 10 s (bands at 58 k-points) and 12 s (bands at 81 k-points) on 16 vCPUs (Intel Xeon).", "r²SCAN single point with band energies (12 atoms, 24 k-points, bands at 10 k-points): 7 s on 4 vCPUs (AMD EPYC).", "Together these used 41 vCPU-minutes."]}}